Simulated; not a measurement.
{"formula": "WMoS4", "space_group": "P-6m2", "property": "spontaneous polarisation and its reversal", "method": {"name": "the symmetry of the structure as r²SCAN+rVV10 relaxed it, within 0.03 Å", "program": "dft", "known_error": "A shallow polar well can be lost in this method, as that of SbSI, a real ferroelectric, was in our tests."}, "notes": ["The values leave out spin–orbit coupling."], "caution": "The crystal's structure or ground state is in some doubt; see the notes after the results.", "values": {"spontaneous_polarisation_μC_per_cm2": 0}, "structure": {"cell": {"a": 3.171, "c": 12.464}, "sites": [["W", "1a", 0, 0, 0], ["Mo", "1d", "1/3", "2/3", 0.5], ["S", "2g", 0, 0, 0.3751], ["S", "2h", "1/3", "2/3", 0.1253]], "relaxed_in": "r²SCAN+rVV10", "starting_structure": "a calculated one from the Alexandria database"}, "ground_state": {"method": "r²SCAN+rVV10", "program": "dft", "energy_above_hull_meV_per_atom": 0, "magnetic_order": "none"}, "notes_on_the_results": {"notes": ["The polar starting structure relaxes into one that isn't polar, and so has nothing to reverse.", "The remaining notes are on the crystal's structure and ground state.", "The crystal's relaxation began in space group P3m1 with 6 atoms in the primitive cell, and ended within 0.03 Å of the higher symmetry of space group P-6m2.", "At its size, the gap in r²SCAN+rVV10 is typically 20 to 40% too narrow, by our tests, and can be under half the real one."]}}